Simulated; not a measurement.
{"formula": "VCo2Ni", "space_group": "R-3m", "property": "surface energy and work function", "of": {"face": "(0 0 0 1)", "terminations": ["3 Co, with V at 0.12 Å beneath it as cut", "VNi3, with 3 Co at 2.02 Å beneath it as cut"]}, "method": {"name": "r²SCAN on a slab", "program": "dft", "known_error": "In our r²SCAN tests on four faces of Fe and Ni, work functions were 0.25 to 1.0 eV too low, and Fe's mean surface energy matched measurement; other magnets' are untested."}, "notes": ["The slab was started in the crystal's magnetic order, and no other was tried at the face.", "The surface stress is rough: in our test on one face of a metal, it went from 0.8 to 1.9 N/m with the mesh and the thickness.", "The moments are sizes, for each element's outermost atoms, however deep those lie. Each is within a sphere whose radius is about 0.4 of its atom's shortest bond, so a change in that bond at the face changes the value by that alone.", "The cut breaks 27.9 Co–Ni (2.47 Å), 14.0 V–Co (2.50 Å) and 14.0 V–Ni (2.58 Å) bonds per nm², for the two new faces together.", "The slab's two sides differ, so its energy and stress are their means, and any pair of numbers is in the order of the terminations.", "The slab is bare and stoichiometric. A learned potential (PET-OMat) chose its cut and starting positions, from which r²SCAN relaxed it, with its middle held. A reconstruction may have been missed, and no other thickness was tried.", "The remaining notes are on the crystal's structure and ground state.", "r²SCAN puts the magnetic metals Cr, Fe and Co too low in energy beside many of their compounds, so one that has been made can seem unstable, most of all where that element is among its competing phases.", "r²SCAN can give a metal moments that are too large, or that the real one lacks, and can choose the wrong order."], "structure": {"cell": {"a": 4.981, "c": 18.209}, "sites": [["V", "3a", 0, 0, 0], ["V", "6c", 0, 0, 0.2159], ["Co", "18h", 0.1628, 0.8372, 0.5559], ["Ni", "9e", 0.5, 0, 0]], "relaxed_in": "r²SCAN", "starting_structure": "a calculated one from the Materials Project", "slab": {"atoms": 24, "thickness_A": 12.1, "surface_cell": {"a": 4.98, "b": 4.98, "gamma": 120.0}}}, "values": {"mean_surface_energy_J_per_m2": 2.37, "work_function_eV": [4.88, 4.91], "mean_tensile_surface_stress_averaged_over_directions_N_per_m": 1.2, "outer_atoms_move_out_from_slab_middle_A": [{"Co": -0.03}, {"V": -0.11, "Ni": -0.03}], "moment_within_spheres_of_topmost_atoms_μB": [{"Co": 1.57, "V": 1.7}, {"Co": 1.2, "V": 1.42}], "their_moment_within_spheres_in_the_crystal_μB": [{"Co": 1.13, "V": 0.94}, {"Co": 1.13, "V": 1.02}]}, "ground_state": {"method": "r²SCAN", "program": "dft", "energy_above_hull_meV_per_atom": 14, "magnetic_order": "ferrimagnetic"}, "run_times": {"this_property": ["The learned potential PET-OMat, first guess at the structure, which DFT may not use (12 atoms): 12 s on 4 vCPUs (AMD EPYC).", "The learned potential PET-OMat, screening and relaxations of candidate slabs, 3 runs (at most 96 atoms): from 65 s (1 face) to 2.0 min (12 faces) on 16 vCPUs (AMD EPYC), summing to 4.3 min.", "r²SCAN relaxation in a fixed cell (24 atoms, 64 k-points, spin-polarised, cell with vacuum, 5 steps): 2.6 min on 4 vCPUs (Intel Xeon Platinum 8488C).", "r²SCAN relaxation in a fixed cell, 2 runs (36 atoms, spin-polarised, cell with vacuum): 2.4 min (48 k-points, 5 steps) and 3.6 min (64 k-points, 6 steps) on 16 vCPUs (AMD EPYC).", "r²SCAN single point, 4 runs (spin-polarised): from 57 s (24 atoms, 121 k-points, cell with vacuum) to 3.9 min (36 atoms, 99 k-points, cell with vacuum) on 16 vCPUs, summing to 8.9 min.", "r²SCAN single point (12 atoms, 11×11×11 k-mesh, spin-polarised): 61 s on 4 vCPUs (Intel Xeon Platinum 8488C).", "r²SCAN single point (36 atoms, 121 k-points, spin-polarised, cell with vacuum): 8 s on one H100 GPU.", "r²SCAN relaxation in a fixed cell (72 atoms, 24 k-points, spin-polarised, cell with vacuum, 6 steps): 3.5 min on 16 vCPUs (AMD EPYC).", "r²SCAN single point, 2 runs (spin-polarised): 3.7 min (72 atoms, 55 k-points, cell with vacuum) and 4.2 min (24 atoms, 880 k-points) on 16 vCPUs (AMD EPYC).", "Together these used 8.4 vCPU-hours and 8 s of an H100.", "These runs were for 4 cuts of its faces together."]}}